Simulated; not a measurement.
{"formula": "CuZn2(AsO4)2", "space_group": "P-1", "property": "infrared spectrum", "method": {"name": "r²SCAN, from the harmonic vibrations at Γ and the Born charges, with those charges from Berry phases, and with the electronic permittivity in HSE06", "program": "dft", "known_error": "In our tests of r²SCAN on 200 measured infrared and Raman lines of 41 crystals, half of the frequencies were within 1.6% and nine in ten within 7%, soft ones worst, but no intensity was compared with a measurement; none of those tests was on a magnet."}, "notes": ["By symmetry, the optical modes are 18Ag, seen in Raman spectra alone; and 18Au, seen in infrared spectra alone.", "Only a few kinds of bond are examined in naming a mode's motion, so it may also stretch others.", "The lines are at their harmonic, transverse frequencies. Stability away from Γ wasn't calculated. Intensities are areas, averaged over directions and for a mole of the formula as it's written. A relative one has the largest as 100, and is null where symmetry forbids the line. Only the main shares of the kinetic energy are given.", "The remaining notes are on the crystal's structure and ground state.", "r²SCAN can choose the wrong magnetic order, or give one to a crystal that really has none."], "caution": "Some of these results are doubtful; see the notes after them.", "values": {"infrared_active_lines": 18, "strongest_line_cm-1": 775, "its_intensity_km_per_mol": 1181, "total_intensity_km_per_mol": 6589, "highest_polar_longitudinal_frequency_cm-1": 918, "lines": [{"frequency_cm-1": 96, "symmetry": "Ag", "relative_intensity": null, "raman_active": true, "kinetic_energy": "Zn 41%, O 36%, As 23%"}, {"frequency_cm-1": 110, "symmetry": "Ag", "relative_intensity": null, "raman_active": true, "kinetic_energy": "Zn 68%, As 20%"}, {"frequency_cm-1": 110, "symmetry": "Au", "relative_intensity": 1, "raman_active": false, "kinetic_energy": "Cu 67%, O 20%"}, {"frequency_cm-1": 142, "symmetry": "Ag", "relative_intensity": null, "raman_active": true, "kinetic_energy": "Zn 47%, As 34%, O 18%"}, {"frequency_cm-1": 147, "symmetry": "Au", "relative_intensity": 12, "raman_active": false, "kinetic_energy": "Zn 51%, O 28%"}, {"frequency_cm-1": 155, "symmetry": "Ag", "relative_intensity": null, "raman_active": true, "kinetic_energy": "O 57%, Zn 31%"}, {"frequency_cm-1": 176, "symmetry": "Au", "relative_intensity": 9, "raman_active": false, "kinetic_energy": "O 49%, Zn 28%, Cu 20%"}, {"frequency_cm-1": 177, "symmetry": "Ag", "relative_intensity": null, "raman_active": true, "kinetic_energy": "O 74%, As 17%", "motion": "turns AsO₄ groups"}, {"frequency_cm-1": 178, "symmetry": "Au", "relative_intensity": 12, "raman_active": false, "kinetic_energy": "Zn 52%, O 21%"}, {"frequency_cm-1": 204, "symmetry": "Ag", "relative_intensity": null, "raman_active": true, "kinetic_energy": "O 44%, As 28%, Zn 28%"}, {"frequency_cm-1": 210, "symmetry": "Au", "relative_intensity": 27, "raman_active": false, "kinetic_energy": "O 41%, Zn 35%, Cu 20%"}, {"frequency_cm-1": 234, "symmetry": "Au", "relative_intensity": 14, "raman_active": false, "kinetic_energy": "Cu 46%, O 39%"}, {"frequency_cm-1": 236, "symmetry": "Ag", "relative_intensity": null, "raman_active": true, "kinetic_energy": "O 42%, Zn 41%, As 17%"}, {"frequency_cm-1": 239, "symmetry": "Au", "relative_intensity": 4, "raman_active": false, "kinetic_energy": "O 74%, Cu 18%"}, {"frequency_cm-1": 277, "symmetry": "Au", "relative_intensity": 12, "raman_active": false, "kinetic_energy": "O 78%", "motion": "bends AsO₄ groups"}, {"frequency_cm-1": 280, "symmetry": "Ag", "relative_intensity": null, "raman_active": true, "kinetic_energy": "As 44%, O 42%"}, {"frequency_cm-1": 309, "symmetry": "Au", "relative_intensity": 7, "raman_active": false, "kinetic_energy": "O 45%, As 32%, Cu 15%", "motion": "bends AsO₄ groups"}, {"frequency_cm-1": 336, "symmetry": "Au", "relative_intensity": 4, "raman_active": false, "kinetic_energy": "O 36%, As 35%, Cu 21%"}, {"frequency_cm-1": 342, "symmetry": "Ag", "relative_intensity": null, "raman_active": true, "kinetic_energy": "O 81%, As 16%", "motion": "bends AsO₄ groups"}, {"frequency_cm-1": 370, "symmetry": "Ag", "relative_intensity": null, "raman_active": true, "kinetic_energy": "O 74%"}, {"frequency_cm-1": 398, "symmetry": "Ag", "relative_intensity": null, "raman_active": true, "kinetic_energy": "O 98%", "motion": "bends AsO₄ groups"}, {"frequency_cm-1": 427, "symmetry": "Au", "relative_intensity": 41, "raman_active": false, "kinetic_energy": "O 84%", "motion": "stretches Zn–O"}, {"frequency_cm-1": 465, "symmetry": "Au", "relative_intensity": 43, "raman_active": false, "kinetic_energy": "O 87%", "motion": "bends AsO₄ groups"}, {"frequency_cm-1": 466, "symmetry": "Ag", "relative_intensity": null, "raman_active": true, "kinetic_energy": "O 89%", "motion": "bends AsO₄ groups"}, {"frequency_cm-1": 506, "symmetry": "Au", "relative_intensity": 58, "raman_active": false, "kinetic_energy": "O 85%", "motion": "bends AsO₄ groups"}, {"frequency_cm-1": 507, "symmetry": "Ag", "relative_intensity": null, "raman_active": true, "kinetic_energy": "O 92%", "motion": "bends AsO₄ groups"}, {"frequency_cm-1": 520, "symmetry": "Ag", "relative_intensity": null, "raman_active": true, "kinetic_energy": "O 94%", "motion": "bends AsO₄ groups"}, {"frequency_cm-1": 554, "symmetry": "Au", "relative_intensity": 28, "raman_active": false, "kinetic_energy": "O 85%", "motion": "bends AsO₄ groups"}, {"frequency_cm-1": 755, "symmetry": "Ag", "relative_intensity": null, "raman_active": true, "kinetic_energy": "O 84%, As 16%", "motion": "stretches As–O antisymmetrically"}, {"frequency_cm-1": 759, "symmetry": "Au", "relative_intensity": 88, "raman_active": false, "kinetic_energy": "O 85%, As 15%", "motion": "stretches As–O antisymmetrically"}, {"frequency_cm-1": 775, "symmetry": "Au", "relative_intensity": 100, "raman_active": false, "kinetic_energy": "O 82%, As 17%", "motion": "stretches As–O antisymmetrically"}, {"frequency_cm-1": 787, "symmetry": "Ag", "relative_intensity": null, "raman_active": true, "kinetic_energy": "O 90%", "motion": "stretches As–O"}, {"frequency_cm-1": 803, "symmetry": "Au", "relative_intensity": 32, "raman_active": false, "kinetic_energy": "O 95%", "motion": "stretches As–O"}, {"frequency_cm-1": 849, "symmetry": "Ag", "relative_intensity": null, "raman_active": true, "kinetic_energy": "O 84%, As 16%", "motion": "stretches As–O antisymmetrically"}, {"frequency_cm-1": 860, "symmetry": "Au", "relative_intensity": 64, "raman_active": false, "kinetic_energy": "O 84%, As 16%", "motion": "stretches As–O antisymmetrically"}, {"frequency_cm-1": 871, "symmetry": "Ag", "relative_intensity": null, "raman_active": true, "kinetic_energy": "O 89%", "motion": "stretches As–O"}]}, "structure": {"cell": {"a": 5.072, "b": 5.303, "c": 6.69, "alpha": 69.7, "beta": 86.91, "gamma": 67.95}, "sites": [["Cu", "1a", 0, 0, 0], ["Zn", "2i", 0.2707, 0.2364, 0.3132], ["As", "2i", 0.3639, 0.3602, 0.7752], ["O", "2i", 0.1319, 0.6985, 0.6521], ["O", "2i", 0.2329, 0.2073, 0.0068], ["O", "2i", 0.3164, 0.6284, 0.1666], ["O", "2i", 0.4096, 0.1543, 0.6215]], "relaxed_in": "r²SCAN", "starting_structure": "a measured one from the Crystallography Open Database"}, "ground_state": {"method": "r²SCAN", "program": "dft", "energy_above_hull_meV_per_atom": 0, "magnetic_order": "antiferromagnetic"}, "notes_on_the_results": {"notes": ["The field's k-mesh was a little too coarse. So HSE06's response is corrected by half of the change that PBEsol+U shows from that mesh to a converged one, since HSE06's electronic permittivity changed by about that share in our tests. Uncorrected, the mean electronic permittivity is 3.30. In our tests HSE06's electronic permittivity was 5% below the measured one in MnO, and 7 to 25% below PBEsol+U's in four oxides.", "The second strongest line, at 759 cm⁻¹, is 88% as strong as the strongest, so a small error could make them change places.", "The Born charges, as means over directions and each element's atoms, are 1.88 for Cu, 2.43 for Zn, 3.57 for As and −1.73 for O. A line's dipole needn't follow from the mean Born charges, since their principal values run from 0.92 to 2.60 for Cu and from −2.67 to −1.01 for O.", "The remaining notes are on the crystal's structure and ground state.", "Without a U, the gap in r²SCAN of a compound with moments on an open d shell can be several times too narrow."]}, "run_times": {"this_property": ["r²SCAN finite-difference Γ-point phonons with their ground state (26 atoms, 60 k-points, spin-polarised): 53 min on 16 vCPUs (AMD EPYC).", "r²SCAN single point with Berry-phase polarisation, 40 runs (26 atoms, 90 k-points, spin-polarised): 1.7 to 4.0 min each on 16 vCPUs (AMD EPYC), summing to 2.1 h.", "HSE06 single point (26 atoms, 18 k-points, spin-polarised): 45 s on 16 vCPUs (AMD EPYC).", "HSE06 DFPT permittivity and Born charges with their ground state (26 atoms, 18 k-points, spin-polarised): 25 min on 32 vCPUs (AMD EPYC).", "PBEsol+U single point, 3 runs (26 atoms, spin-polarised): from 7 s (36 k-points) to 21 s (144 k-points) on 16 vCPUs (AMD EPYC), summing to 39 s.", "PBEsol+U search for the lowest filling of the orbitals (26 atoms, 12 k-points, spin-polarised, light settings): 19 s on 4 vCPUs (AMD EPYC).", "PBEsol+U single point with band energies, 2 runs (26 atoms, 144 k-points, spin-polarised): 27 s (bands at 39 k-points) and 44 s (bands at 129 k-points) on 16 vCPUs (AMD EPYC).", "PBEsol+U DFPT permittivity and Born charges with their ground state (26 atoms, 18 k-points, spin-polarised): 2.4 min on 16 vCPUs (AMD EPYC).", "PBEsol+U DFPT permittivity and Born charges with their ground state (26 atoms, 60 k-points, 240-point k-mesh for the field's response in a reduced basis, spin-polarised): 8.4 min on 32 vCPUs (AMD EPYC).", "Together these used 66 vCPU-hours."]}}